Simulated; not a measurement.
{"formula": "Sr3(PO4)2", "space_group": "R-3m", "property": "point defect", "of": {"defect": "interstitial O"}, "method": {"name": "DD-RSH-CAM supercell at one k-point, with the atoms held where r²SCAN left them after a search in PBEsol, and corrected for its size", "program": "VASP 6.6.1, with our DFT code for the band gap and the permittivities, and pydefect 0.10.1 for the correction", "known_error": "This sort of defect wasn't checked systematically, but donors' levels deeper than 0.1 eV were 0.4 eV from measured ones on average, and anion vacancies' 0.2 eV."}, "notes": ["Charges from +2 to −2 were calculated, in a supercell of 78 atoms whose images lie 10.6 Å apart. There, at one mean-value k-point, away from Γ, VASP relaxed 16 defect structures with PBEsol, and then, with r²SCAN, the best at each charge that the defect held. A relaxation stops, often at its first step in the second functional, once it is predicted to gain under 4 meV more in the first or 8 meV in the second, and that gain is counted. One that runs out of steps may have up to 50 meV left. The size correction (after Kumagai and Oba) uses a static permittivity of 8.3 to 19.8 by axis.", "Each charge's spin was chosen at a k-point that splits degenerate levels, and in PBEsol unless another came close there, so a higher one may be the true one. Only its likeliest places were calculated, so a lower one may have been missed. Only the nearest neighbours are listed, so longer bonds may be left out.", "The remaining notes are on the crystal's structure and ground state.", "The gap in r²SCAN is typically 20 to 30% too narrow, by our tests."], "caution": "Some of these results are doubtful; see the notes after them.", "structure": {"cell": {"a": 5.391, "c": 19.821}, "sites": [["Sr", "3a", 0, 0, 0], ["Sr", "6c", 0, 0, 0.2066], ["P", "6c", 0, 0, 0.4067], ["O", "6c", 0, 0, 0.3294], ["O", "18h", 0.156, 0.844, 0.5668]], "relaxed_in": "r²SCAN", "starting_structure": "a measured one from the Crystallography Open Database"}, "values": {"host_band_gap_eV": 9.58, "stable_charges": [2, 1, 0, -2], "transition_levels": [{"charges": "+2/+1", "above_valence_band_eV": 1.66, "below_conduction_band_eV": 7.92}, {"charges": "+1/0", "above_valence_band_eV": 2.67, "below_conduction_band_eV": 6.91}, {"charges": "0/-2", "above_valence_band_eV": 5.04, "below_conduction_band_eV": 4.54}]}, "ground_state": {"method": "r²SCAN", "program": "our DFT code", "energy_above_hull_meV_per_atom": 0, "magnetic_order": "none"}, "notes_on_the_results": {"notes": ["VASP then ran DD-RSH-CAM on five of the defect's structures and on the perfect cell, with the atoms held. Those are the states that were stable in r²SCAN or might become so, and the hybrid hasn't tested any other charge. The valence-band top is the perfect cell's highest level, moved by r²SCAN's step from its k-point to the true top, and the gap of 9.6 eV is DD-RSH-CAM's by our DFT code. DD-RSH-CAM's share of exact exchange falls from 100% at short range to 34% at long range, which is the inverse of the crystal's electronic permittivity, and is half way between at 0.3 Å.", "As the Fermi level rises through the gap, the defect's charge goes from +2 to +1, then 0, then −2. (+2/+1) lies 1.66 eV above the valence-band top and 7.92 eV below the conduction-band bottom. (+1/0) lies 2.67 eV above the valence-band top and 6.91 eV below the conduction-band bottom. (0/−2) lies 5.04 eV above the valence-band top and 4.54 eV below the conduction-band bottom. It takes more than one electron at once (negative U), and there the charge −1 lies 0.17 eV higher.", "Counting from the valence-band top, the study from r²SCAN's energies, in HSE06's gap of 7.4 eV, has (+2/+1) at 0.31 eV; (+1/0) at 1.32 eV; (0/−2) at 3.40 eV. That puts (+2/+1) 7.13 eV, (+1/0) 6.12 eV and (0/−2) 4.04 eV below HSE06's conduction-band bottom.", "At a charge of −2, it has 1 P at 1.69 Å and 1 Sr at 2.47 Å, and 2 O atoms have moved 0.7 to 0.8 Å away from it. At a charge of 0, it has 1 O at 1.50 Å. At a charge of +1, with one unpaired electron and 70% of the atoms' spin on one O, it has 1 O at 1.37 Å. At a charge of +2, it has 2 O at 1.42 to 1.55 Å.", "At a charge of +1, DD-RSH-CAM leaves a force of 2.8 eV/Å, net of any in the perfect cell, on an atom, so that state might gain up to some tenths of an eV by relaxing.", "In the study in r²SCAN, the last hole at a charge of +2 is bound hardly more deeply, if at all, than one that traps itself in the perfect crystal, which gains 0.99 eV with its self-interaction avoided. So it may belong or pass to the host, and that charge may not be stable. In our tests on nine oxides of Zn, Cd or main-group metals, DD-RSH-CAM's gap was always wider than the measured one, by 0.7 eV on average. So this gap may be too wide, and levels may lie nearer one edge or both than is given."]}, "run_times": {"this_property": ["Our DFT code, r²SCAN DFPT permittivity and Born charges with their ground state (13 atoms, 108 k-points, further k-points of its own for the field's response): 9 s on 16 vCPUs (AMD EPYC).", "Our DFT code, RPA@r²SCAN dielectric matrix at one q-point with its ground state (13 atoms, 4 k-points, 694 empty bands, 150 eV screening cutoff): 8 s on 16 vCPUs (AMD EPYC).", "Our DFT code, DD-RSH-CAM single point (13 atoms, 36 k-points): 19 s on 16 vCPUs (AMD EPYC).", "Our DFT code, DD-RSH-CAM's screened stand-in single point with band energies (13 atoms, 36 k-points, bands at 3 k-points): 21 s on 16 vCPUs (AMD EPYC).", "Our DFT code, r²SCAN single point (13 atoms, 108 k-points): 6 s on 4 vCPUs (AMD EPYC).", "Our DFT code, HSE06 single point with band energies (13 atoms, 36 k-points, bands at 3 k-points): 30 s on 16 vCPUs (AMD EPYC).", "Our DFT code, r²SCAN single point with band energies (13 atoms, 128 k-points, bands at 4 k-points): 10 s on 4 vCPUs (AMD EPYC).", "Our DFT code, r²SCAN DFPT Γ-point phonons, permittivity and Born charges with their ground state (13 atoms, 108 k-points, further k-points of its own for the field's response): 18 s on 16 vCPUs (AMD EPYC).", "pydefect, finite-size charge corrections, 19 runs: 2 to 3 s each on 4 vCPUs (AMD EPYC), summing to 49 s.", "Its runs, timed or not, include those on the perfect crystal, and the semilocal search for the defect's structures."]}}